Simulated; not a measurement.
{"formula": "Sc4MoRu5", "space_group": "P4/mmm", "property": "Bader charges", "method": {"name": "r²SCAN, with Bader's analysis of the density", "program": "our DFT code", "known_error": "In our tests on over 100 crystals, our DFT code's and VASP's mean charges of an element differed by 0.01 e in the median, and by about 0.3 e at most, in perchlorates, where our DFT code's match a calculation with all the electrons."}, "notes": ["Sites are numbered by element in the order of the structure's list, and are given only where an element's atoms differ by 0.05 e or more.", "A Bader charge is not an oxidation state: in a salt it's usually smaller, and in an alloy it also counts how the atoms share the space.", "Our own script averages the atoms' charges, and gives any maximum of the density on a bond between two like atoms of a non-metal or metalloid to those atoms.", "Electrons between the atoms, as in an electride, count as an atom's unless the density has a maximum there."], "values": {"mean_charges_e": {"Sc": 1.48, "Mo": 0.72, "Ru": -1.33}, "charges_of_unlike_sites_e": {"Ru1": -1.5, "Ru2": -1.06, "Ru3": -1.52}, "mean_basin_volumes_Å3": {"Sc": 9.9, "Mo": 14.0, "Ru": 21.2}}, "structure": {"cell": {"a": 3.155, "c": 16.035}, "sites": [["Sc", "2g", 0, 0, 0.2023], ["Sc", "2g", 0, 0, 0.4001], ["Mo", "1a", 0, 0, 0], ["Ru", "1d", 0.5, 0.5, 0.5], ["Ru", "2h", 0.5, 0.5, 0.0915], ["Ru", "2h", 0.5, 0.5, 0.2968]], "relaxed_in": "r²SCAN", "starting_structure": "a calculated one from the Alexandria database"}, "ground_state": {"method": "r²SCAN", "program": "our DFT code", "energy_above_hull_meV_per_atom": 58, "magnetic_order": "none"}, "run_times": {"this_property": ["Our DFT code, r²SCAN single point with Bader charges (10 atoms, 576 k-points): 28 s on 4 vCPUs (AMD EPYC)."]}}